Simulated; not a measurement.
{"formula": "LiCrGe2O6", "space_group": "P2_1/c", "property": "the elastic constants, and the bulk, shear and Young's moduli", "method": {"name": "small strains, starting from the crystal as relaxed in PBE", "program": "our DFT code", "run_in": "PBE", "as_run": ["Our DFT code strained the relaxed crystal, in PBE."], "in_general": "The cell is strained slightly along each independent direction, its atoms are relaxed, and the elastic constants are read from the stresses, in the ground state's own method and magnetic order. The moduli are Hill's means for a dense polycrystal at 0 K. They say how a perfect crystal gives at first, and nothing of when it yields or breaks. Our DFT code, VASP or ABINIT gives the forces and stresses, and our own scripts fit the constants to them. Outside our DFT code they also relax the atoms, and they correct VASP's stress for its cutoff."}, "notes": ["Our DFT code strained the relaxed crystal, in PBE."], "values": {"bulk_modulus_in_GPa": 96, "shear_modulus_in_GPa": 55, "Young's_modulus_in_GPa": 139}, "structure": {"cell": {"a": 9.673, "b": 8.808, "c": 5.402, "beta": 102.95}, "sites": [["Li", "4e", 0.2448, 0.0098, 0.464], ["Cr", "4e", 0.2488, 0.6591, 0.4607], ["Ge", "4e", 0.0531, 0.1578, 0.8261], ["Ge", "4e", 0.4535, 0.1555, 0.2228], ["O", "4e", 0.1121, 0.1869, 0.1608], ["O", "4e", 0.1338, 0.5061, 0.2453], ["O", "4e", 0.1376, 0.6667, 0.7418], ["O", "4e", 0.3568, 0.666, 0.1842], ["O", "4e", 0.3824, 0.2059, 0.4903], ["O", "4e", 0.3856, 0.5272, 0.6679]], "relaxed_in": "PBE", "starting_structure": "a measured one from the Crystallography Open Database"}, "notes_on_the_results": {"notes": ["Elastic constants in GPa (atoms relaxed under strains of about 1%, x along a and y in the plane of a and b): C₁₁ = 182, C₁₂ = 77.5, C₁₃ = 62.8, C₂₂ = 160, C₂₃ = 52.3, C₃₃ = 149, C₄₄ = 55.2, C₅₅ = 62.8, C₆₆ = 62.2, C₁₅ = 5.6, C₂₅ = 0.3, C₃₅ = −9.8, C₄₆ = 3.0.", "A polycrystal, by Hill's mean: bulk modulus 96.4 GPa, shear modulus 55.2 GPa, Young's modulus 139 GPa, Poisson's ratio 0.26."]}, "run_times": {"this_calculation": ["Our DFT code, PBE relaxation in a fixed cell for the elastic constants, 9 runs (40 atoms, 54 k-points, spin-polarised): from 40 s (2 steps) to 3.9 min (6 steps) on 16 vCPUs, summing to 21 min."]}}